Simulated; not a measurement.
{"formula": "InVF3", "space_group": "Pm-3m", "property": "infrared spectrum", "method": {"name": "r²SCAN+U (U = 1 eV on V), from the harmonic vibrations at Γ and the Born charges, with those charges from Berry phases, and with the electronic permittivity in HSE06", "program": "dft", "known_error": "In our tests of r²SCAN on 200 measured infrared and Raman lines of 41 crystals, half of the frequencies were within 1.6% and nine in ten within 7%, soft ones worst, but no intensity was compared with a measurement; none of those tests was on a magnet."}, "notes": ["In our tests HSE06's electronic permittivity was 5% below the measured one in MnO, and 7 to 25% below PBEsol+U's in four oxides.", "By symmetry, the optical modes are 3T1u, seen in infrared spectra alone; and T2u, seen in neither.", "Only a few kinds of bond are examined in naming a mode's motion, so it may also stretch others.", "The lines are at their harmonic, transverse frequencies. Stability away from Γ wasn't calculated. Intensities are areas, averaged over directions and for a mole of the formula as it's written. A relative one has the largest as 100, and is null where symmetry forbids the line. Only the main shares of the kinetic energy are given.", "The remaining notes are on the crystal's structure and ground state.", "In our tests on five chlorides and bromides, the gap in r²SCAN with a U was up to 1.5 eV too narrow. We have tested no fluoride, whose gap may be several eV too narrow.", "r²SCAN+U can choose the wrong magnetic order, or give one to a crystal that really has none."], "caution": "Some of these results are doubtful; see the notes after them.", "structure": {"cell": {"a": 4.187}, "sites": [["In", "1a", 0, 0, 0], ["V", "1b", 0.5, 0.5, 0.5], ["F", "3c", 0, 0.5, 0.5]], "relaxed_in": "r²SCAN+U (U = 1 eV on V)", "starting_structure": "a calculated one from the Alexandria database"}, "values": {"infrared_active_lines": 3, "strongest_line_cm-1": 434, "its_intensity_km_per_mol": 757, "total_intensity_km_per_mol": 1445, "highest_polar_longitudinal_frequency_cm-1": 499, "lines": [{"frequency_cm-1": 26, "symmetry": "T1u", "relative_intensity": 55, "raman_active": false, "kinetic_energy": "In 46%, F 41%"}, {"frequency_cm-1": 166, "symmetry": "T2u", "relative_intensity": null, "raman_active": false, "kinetic_energy": "F 100%"}, {"frequency_cm-1": 173, "symmetry": "T1u", "relative_intensity": 36, "raman_active": false, "kinetic_energy": "F 62%, V 36%"}, {"frequency_cm-1": 434, "symmetry": "T1u", "relative_intensity": 100, "raman_active": false, "kinetic_energy": "F 71%, V 29%", "motion": "stretches V–F"}]}, "ground_state": {"method": "r²SCAN+U", "program": "dft", "energy_above_hull_meV_per_atom": 61, "magnetic_order": "antiferromagnetic"}, "notes_on_the_results": {"notes": ["The Born charges, as means over directions and each element's atoms, are 2.17 for In, 2.28 for V and −1.48 for F. A flat surface's strongest phonon polariton, at which the permittivity is −1, lies at 483 cm⁻¹.", "The polar mode at 26 cm⁻¹ is so soft that a small error in the forces would move it far."]}, "run_times": {"this_property": ["r²SCAN+U finite-difference Γ-point phonons with their ground state, 2 runs (10 atoms, spin-polarised): 27 s (6×6×6 k-mesh) and 43 s (9×9×9 k-mesh) on 16 vCPUs (AMD EPYC).", "r²SCAN+U single point with Berry-phase polarisation, 4 runs (10 atoms, 7×7×7 k-mesh, spin-polarised): 11 to 40 s each on 4 vCPUs (Intel Xeon), summing to 1.8 min.", "r²SCAN+U single point with Berry-phase polarisation (10 atoms, 7×7×7 k-mesh, spin-polarised): 13 s on 16 vCPUs (AMD EPYC).", "HSE06 single point (10 atoms, 4×4×4 k-mesh, spin-polarised): 22 s on 16 vCPUs (Intel Xeon).", "HSE06 DFPT permittivity and Born charges with their ground state (10 atoms, 4×4×4 k-mesh, further k-points of its own for the field's response, spin-polarised): 3.4 min on 32 vCPUs (Intel Xeon).", "Together these used 2.4 vCPU-hours."]}}